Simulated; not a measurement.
{"series": "The residual resistivity of LuSi (CrB type) as it loses its order", "what_changes": "the long-range chemical order, and lastly the lattice", "about": "These values are gathered from the members' own records, and the series may have further members that aren't given here. A pair of members is compared in the methods that have both. The methods disagree on it if two put it in opposite orders, each by more than any stated margin, and it's otherwise too close to tell if one is within that margin. Signs are counted likewise. A percentage is null where the mean size is within the margin. Agreement between methods doesn't show that they're right.", "quantities": [{"quantity": "the residual resistivity, in µΩ·cm", "methods_and_checks": [{"for": ["an order of 0.75"], "about": "The Kubo–Greenwood formula on plane-wave DFT in VASP, with our own extrapolation from an added scattering rate η to none, in three random supercells of about 200 sites, with their atoms at rest after relaxations by a learned potential and then PBEsol. The cells' scatter leaves a value unsure by several per cent or more, in all the methods alike, so close members' order is unsure. We didn't calculate whether a crystal would hold so much disorder. We compared about 680 of our results with about 3 defects for each 100 sites, in PBEsol, with the dilute limit by another method and program, which they needn't match exactly. In hosts with ample carriers, about 530 defects with no spin gave a median of 0.99 times that limit, with four fifths between 0.78 and 1.22 times, and all between 0.3 and 2.5. Another 70 weak scatterers, whose limit is under 5 µΩ·cm, gave 0.8 to 2.3 times, and 34 that were run with spin 0.2 to 1.9. In semimetals and other hosts with few carriers, 46 gave 0.1 to 3.3 times. That leaves out the cases that we call unresolved and ten whose guests lay in another place, and no larger amount was compared. The functionals share these errors, so their spread is no bound on them. This method narrowly passed its lab check on crystals. r²SCAN (or PBEsol, for three with moments) was off by a factor of 1.32 on average, where our limit for passing is 1.35, against the measured residual resistivities of 21 crystals with 2 to 26% of vacancies or solutes. It gave 0.6 to 1.3 times the measured value, but 3.5 times for one nitride whose perfect crystal is unstable. It put in the right order all ten pairs that differ only in amount, and whose measured values differ by over 20%. None had interstitials or exchanged atoms, and none was of NiAl, TiN, Ru, Mo, Rh or Ir."}, {"for": ["amorphous"], "about": "The Kubo–Greenwood formula on plane-wave DFT in VASP, with our own extrapolation from an added scattering rate η to none, in three glasses of about 140 atoms that a learned potential quenched, with their atoms at rest after relaxations by a learned potential and then PBEsol. The cells' scatter leaves a value unsure by several per cent or more, in all the methods alike, so close members' order is unsure. We haven't tested the size of the glass's cell, or the speed of its quench. This method missed its lab check on glasses. r²SCAN (or PBEsol, for one with moments) was off by a factor of 1.5 on average, where our limit for passing is 1.35, against the measured resistivities of 14 amorphous alloys of transition metals with Si, Al or N. It was too low for 12 of them, and sevenfold too low for the richest in Si. It also put two of Ti with Si in the wrong order, among three pairs that differ only in composition. All were of two elements, only one had N, and none had Cu, Ru, Rh, Ir, B, C, O or two transition metals."}], "members": [{"member": "an order of 0.75", "note": "In the relaxation up to 19% of a cell's atoms on sites moved by over 0.6 Å, so the lattice has partly rebuilt itself, and the name says only how it began. A cell changed its shape by 3%, which a film's surroundings might not allow. A relaxation stopped early, with forces of up to 0.62 eV/Å and pressures of up to 0.2 GPa.", "r²SCAN": 202.0, "PBEsol": 190.0, "LDA": 191.0}, {"member": "amorphous", "r²SCAN": 271.0, "PBEsol": 242.0, "LDA": 241.0}], "agreement": {"margin": 2.0, "all methods": {"on_each_member's_sign": {"agree": 2, "disagree": 0}, "on_each_pair's_order": {"agree": 1, "disagree": 0}}, "PBEsol against r²SCAN": {"on_each_member's_sign": {"agree": 2, "disagree": 0}, "on_each_pair's_order": {"agree": 1, "disagree": 0}, "mean_difference": -20.5, "mean_absolute_difference_as_percent_of_the_mean_size": 8.7, "mean_absolute_difference_in_changes_between_members_as_percent_of_their_mean_size": 24.6}, "LDA against r²SCAN": {"on_each_member's_sign": {"agree": 2, "disagree": 0}, "on_each_pair's_order": {"agree": 1, "disagree": 0}, "mean_difference": -20.5, "mean_absolute_difference_as_percent_of_the_mean_size": 8.7, "mean_absolute_difference_in_changes_between_members_as_percent_of_their_mean_size": 27.5}}}]}